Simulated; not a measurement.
{"formula": "Y3Co2Si3", "space_group": "Cmcm", "property": "electric field gradients and quadrupole couplings", "method": {"name": "r²SCAN", "program": "dft", "known_error": "In our tests on 74 crystals, none a known magnet or with a U, 83 quadrupole couplings lay typically 10% from the measured ones, but small ones can be far off, and in four salts with nearly degenerate d orbitals Fe's Mössbauer splittings were mostly 1.6 to 3 times too large."}, "notes": ["The gradients are for atoms at rest. Vzz is the tensor's principal value of largest size. A coupling is the size of eQVzz/h, for the isotope's tabulated quadrupole moment Q (Stone, IAEA, INDC(NDS)-0833, 2021). A site's number counts its element's sites in the structure's order.", "The gradients are those of the magnetic state, whose order, uneven filling of the orbitals or slight distortion can give a site a gradient or an asymmetry that the structure's symmetry forbids. Where it makes a site's atoms differ, the largest is given. An NQR line leaves out the hyperfine field of that order, which would split it.", "The remaining notes are on the crystal's structure and ground state.", "r²SCAN puts the magnetic metals Cr, Fe and Co too low in energy beside many of their compounds, so one that has been made can seem unstable, most of all where that element is among its competing phases.", "r²SCAN can give a metal moments that are too large, or that the real one lacks, and can choose the wrong order."], "caution": "Some of these results are doubtful; see the notes after them.", "values": {"sites": {"Y1": {"Vzz_1e21_V_per_m2": -6.46, "asymmetry": 0.2}, "Y2": {"Vzz_1e21_V_per_m2": -1.21, "asymmetry": 0.65}, "Co": {"Vzz_1e21_V_per_m2": -5.04, "asymmetry": 0.95, "Vzz_axis": "at 62° to its shortest bond (to Si)", "isotope": "59Co", "quadrupole_coupling_size_MHz": 51.1, "highest_NQR_line_MHz": 9.89}, "Si1": {"Vzz_1e21_V_per_m2": -1.72, "asymmetry": 0.89}, "Si2": {"Vzz_1e21_V_per_m2": 3.72, "asymmetry": 0.39}}}, "structure": {"cell": {"a": 4.12, "b": 10.338, "c": 13.718}, "sites": [["Y", "4c", 0, 0.1331, 0.25], ["Y", "8f", 0, 0.4164, 0.1109], ["Co", "8f", 0, 0.2886, 0.5829], ["Si", "4c", 0, 0.8273, 0.25], ["Si", "8f", 0, 0.1218, 0.0396]], "relaxed_in": "r²SCAN", "starting_structure": "a calculated one from the Materials Project"}, "ground_state": {"method": "r²SCAN", "program": "dft", "energy_above_hull_meV_per_atom": 22, "magnetic_order": "antiferromagnetic", "kind_of_order_is_decided_in_this_method": false}, "notes_on_the_results": {"notes": ["By Löwdin's projections, Co's d orbitals hold 7.89 electrons, and dxy + dx²−y² − (dxz + dyz)/2 − dz² is −0.16, with z along the axis of Vzz. These counts move charge from anions to cations, so they compare only between sites with like neighbours, and to about 0.03 electron. A positive imbalance makes Vzz more positive, but uneven p orbitals, which aren't counted, often outweigh it.", "At Y1, Y2, Si1 and Si2, a coarser mesh of k-points may change the gradient by up to a quarter, or by 0.04 × 10²¹ V/m² where it is small.", "Where the asymmetry is near 1, Vzz's sign and axis say little.", "The remaining notes are on the crystal's structure and ground state.", "The magnetic order is undecided, since the lowest states are too close to rank with confidence."]}, "run_times": {"this_property": ["r²SCAN single point with electric field gradients, 2 runs (32 atoms, spin-polarised): 51 s (80 k-points) and 74 s (168 k-points) on 16 vCPUs (AMD EPYC).", "r²SCAN single point (32 atoms, 144 k-points, spin-polarised): 80 s on 16 vCPUs (AMD EPYC).", "Together these used 55 vCPU-minutes."]}}